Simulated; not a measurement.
{"formula": "NiPtSi2", "space_group": "P2_1/m", "property": "lattice thermal conductivity", "of": {"temperature_K": 600}, "method": {"name": "the phonons' Boltzmann equation with three-phonon, four-phonon and isotope scattering but none by electrons, and wave-like tunnelling between branches, on forces from r²SCAN", "program": "The DFT code, phono3py 4.13 and FourPhonon 1.3, with our own scripts for the force constants", "known_error": "In our test on six metals, against the lattice's part in published calculations that have the electrons' scattering, three came within 15% and three were about 2 to 4 times too high, and four carbides and nitrides that we checked for their high values were 4 to 9 times too high."}, "notes": ["The conductivity is the ordered model's. Scattering by disorder is left out, so the disordered alloy's may be several times lower, above all where it mixes unlike masses.", "The conductivity is a mean over directions, for the perfect lattice as it is at 0 K, whether or not that survives to this temperature.", "The force constants were fitted to the forces in 178 randomly displaced supercells, without the long-range forces of Born charges, which need a gap.", "In r²SCAN the crystal has no gap, or one of under 0.1 eV. Heat that electrons carry, which is most of a good metal's, is left out, and so is their scattering of phonons. In our test, InAs, InSb and black phosphorus, whose calculated gaps are under 0.1 eV, came within 13% of their measured conductivities. Cu, TiC and θ-TaN came within 15% of the lattice's part in published calculations that have that scattering, but W was 4 times as high. Al was about 2 to 3.5 times as high as published even without it. TiN, HfN, TaC and NbC, which were checked for their high values, were 4 to 9 times as high as published lattice parts.", "The strongest bonds set the cubic forces' share, which says little of a loosely held atom.", "The carriers' medians are weighted by the heat that each mode carries, and that of the free path needn't be the product of the other two. These medians follow whichever modes still carry the heat, so more scattering can raise them.", "Branches are counted from the lowest at each wavevector.", "The phonons' mesh has 1,215 wavevectors, and a listed mode's share of the heat is that of all its equivalent wavevectors together. The modes nearest Γ also stand for the longer waves that the mesh misses, so their shares, and those of the lowest frequencies, depend on the mesh.", "Tunnelling between branches is in the conductivity, and is left out of the shares of the heat and of the medians. Tunnelling isn't calculated again for any figure in grains, with one isotope or without four-phonon scattering.", "The grains' walls are taken to scatter every phonon.", "The heat capacity and the diffusivity too are the vibrations' alone.", "The supercells' electrons are smeared by 0.2 eV, which weakens any anomaly that comes from the Fermi surface.", "Wavevectors q are in the reciprocal axes of the conventional cell.", "The values leave out spin–orbit coupling."], "caution": "Some of these results are doubtful; see the notes after them.", "structure": {"cell": {"a": 5.298, "b": 3.489, "c": 5.858, "beta": 90.32}, "sites": [["Ni", "2e", 0.0045, 0.25, 0.3078], ["Pt", "2e", 0.5011, 0.25, 0.1994], ["Si", "2e", 0.1608, 0.25, 0.918], ["Si", "2e", 0.7023, 0.25, 0.5812]], "relaxed_in": "r²SCAN", "starting_structure": "an ordered model of a disordered alloy, made by putting other elements into a structure from the Materials Project or the Crystallography Open Database and relaxing it with the learned potential PET-OMat"}, "values": {"conductivity_W_per_m_K": 2.7, "conductivity_by_axis_W_per_m_K": {"a": 2.2, "b": 2.8, "c": 3.1}, "isotopically_pure_conductivity_W_per_m_K": 2.7, "conductivity_in_100_nm_grains_W_per_m_K": 2.0, "lattice_thermal_diffusivity_mm2_per_s": 0.91, "isochoric_heat_capacity_MJ_per_m3_K": 2.97, "heat_carriers": {"median_free_path_nm": 22, "median_speed_km_per_s": 2.6, "median_lifetime_ps": 7.5, "percent_of_heat_capacity_that_carries_half_the_heat": 0.57}, "frequency_below_which_heat_is_carried_cm-1": {"50%": 56, "90%": 124}, "percent_of_heat_by_frequency_cm-1": {"0 to 25": 10, "25 to 50": 33, "50 to 75": 26, "75 to 100": 15, "100 to 125": 6, "125 to 150": 3, "150 to 175": 1, "175 to 200": 0, "200 to 225": 1, "over 225": 4}, "percent_of_heat_by_branch": {"1": 29, "2": 25, "3": 30, "4": 3, "5": 2, "6": 2, "7 to 24": 10}, "modes_that_carry_the_most_heat": [{"branch": 3, "at": "q = (0, 0, 1/9)", "equivalent_wavevectors": 2, "frequency_cm-1": 34, "speed_km_per_s": 5.2, "lifetime_ps": 37, "percent_of_heat": 4.4}, {"branch": 3, "at": "q = (0, 1/15, 0)", "equivalent_wavevectors": 2, "frequency_cm-1": 33, "speed_km_per_s": 4.9, "lifetime_ps": 35, "percent_of_heat": 3.7}, {"branch": 3, "at": "q = (1/9, 0, 0)", "equivalent_wavevectors": 2, "frequency_cm-1": 39, "speed_km_per_s": 5.4, "lifetime_ps": 22, "percent_of_heat": 3.1}, {"branch": 1, "at": "q = (0, 1/15, 1/9)", "equivalent_wavevectors": 4, "frequency_cm-1": 23, "speed_km_per_s": 2.5, "lifetime_ps": 50, "percent_of_heat": 2.4}, {"branch": 3, "at": "q = (0, 1/15, 1/9)", "equivalent_wavevectors": 4, "frequency_cm-1": 49, "speed_km_per_s": 5.1, "lifetime_ps": 9.7, "percent_of_heat": 1.9}, {"branch": 1, "at": "q = (1/9, 1/15, 0)", "equivalent_wavevectors": 4, "frequency_cm-1": 24, "speed_km_per_s": 2.5, "lifetime_ps": 33, "percent_of_heat": 1.6}, {"branch": 3, "at": "q = (1/9, 1/15, 0)", "equivalent_wavevectors": 4, "frequency_cm-1": 52, "speed_km_per_s": 4.8, "lifetime_ps": 8.5, "percent_of_heat": 1.6}, {"branch": 2, "at": "q = (0, 0, 1/9)", "equivalent_wavevectors": 2, "frequency_cm-1": 22, "speed_km_per_s": 3.5, "lifetime_ps": 28, "percent_of_heat": 1.5}], "heat_capacity_weighted_anharmonic_linewidth_percent_of_frequency": 3.8, "cubic_forces_at_classical_thermal_displacements_percent_of_harmonic": 25, "four_phonon_percent_of_heat_carrying_phonons_scattering": 9, "tunnelling_percent_of_conductivity": 6}, "ground_state": {"method": "r²SCAN", "program": "dft", "energy_above_hull_meV_per_atom": 0, "magnetic_order": "none"}, "notes_on_the_results": {"notes": ["Its phonons live so long that scattering by electrons, which is left out, may well dominate. So the conductivity may be several times too high, and fall too fast with temperature.", "The conductivity would be 10% higher without four-phonon scattering, and unchanged in the relaxation-time approximation.", "Our own correction for the longest sound waves, which phono3py's mesh samples poorly, gives 14% of the conductivity.", "A separate calculation of its harmonic spectrum, by frozen waves, found no imaginary mode at its own wavevectors."]}, "run_times": {"this_property": ["Drawing of randomly displaced supercells: 2 s on 4 vCPUs (AMD EPYC).", "r²SCAN single point, 182 runs: from 8 s (24 atoms, 48 k-points) to 46 s (32 atoms, 42 k-points) on 16 vCPUs, summing to 58 min.", "phono3py and FourPhonon, phonon Boltzmann transport with three-phonon scattering and randomly sampled four-phonon processes, after a fit of force constants to given forces (8 atoms, 1,215 three-phonon q-points): 4.8 min on 16 vCPUs (Intel Xeon).", "Together these used 17 vCPU-hours."]}}